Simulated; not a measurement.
{"formula": "Cs8As2Te", "space_group": "Immm", "property": "orbital make-up of the electronic states", "method": {"name": "r²SCAN+rVV10, with Löwdin's projections of the states", "program": "our DFT code", "known_error": "In our tests on 61 crystals, our DFT code and VASP agreed within 0.05 eV on a centre and 1 point on a share nine times in ten, but another choice of orbitals often changes a share by 10 to 60% of itself, and typically moves a centre by 0.1 eV, or by 0.3 for an early metal's d and 0.7 for a metal's p."}, "notes": ["Our DFT code projects the states on free atoms' orbitals, made orthogonal by Löwdin's method, and our own script averages over energy, so counts and shares are approximate.", "A shell's centre is the mean energy of the middle 80% of its filled states, over all its element's atoms, and its marks are the means around their 10% and 90% points. Its count includes its share of the bonds, so a formally empty shell has one too.", "Energies are from the valence-band top, and states are counted down to −17 eV. A shell may have gaps between its marks, so its centre is a mean and needn't be a level. Weight in a distant band can pull a mark far out, and the centre too.", "The shares of the highest filled and the lowest empty state are means over any states that are degenerate with them. Those within 0.3 eV can differ, since a flatter band nearby can outweigh that state.", "The empty d shell of Cs isn't projected on, so the other atoms' shares take in part of that weight.", "These states are calculated without spin–orbit coupling, which would split Cs 5p and Te 5p.", "The remaining notes are on the crystal's structure and ground state.", "Without spin–orbit coupling, a narrow gap in r²SCAN+rVV10 of a compound of Sb, Te, Hg or Tl can be too wide as well as too narrow."], "caution": "Some of these results are doubtful; see the notes after them.", "values": {"filled_shells": {"Cs 5p": {"electrons_per_atom": 5.9, "centre_eV": -10.13, "lower_mark_eV": -11.0, "upper_mark_eV": -9.5}, "As 4s": {"electrons_per_atom": 1.8, "centre_eV": -8.29, "lower_mark_eV": -9.6, "upper_mark_eV": -8.1}, "As 4p": {"electrons_per_atom": 4.8, "centre_eV": -0.34, "lower_mark_eV": -0.6, "upper_mark_eV": -0.1}, "Te 5s": {"electrons_per_atom": 1.8, "centre_eV": -10.6, "lower_mark_eV": -11.3, "upper_mark_eV": -9.5}, "Te 5p": {"electrons_per_atom": 5.4, "centre_eV": -2.13, "lower_mark_eV": null, "upper_mark_eV": -2.0}}, "shares_within_0.3_eV_of_the_valence_band_top_percent": {"As 4p": 83, "Te 5p": 1, "the rest": 16}, "shares_within_0.3_eV_of_the_conduction_band_bottom_percent": {"As 4p": 6, "As 4s": 4, "Te 5s": 2, "Te 5p": 1, "the rest": 86}, "shares_of_the_highest_filled_state_percent": {"As 4p": 88, "the rest": 12}, "shares_of_the_lowest_empty_state_percent": {"As 4s": 6, "Te 5s": 4, "As 4p": 4, "the rest": 86}}, "structure": {"cell": {"a": 5.966, "b": 9.212, "c": 18.037}, "sites": [["Cs", "4g", 0, 0.2923, 0], ["Cs", "4i", 0, 0, 0.1663], ["Cs", "8l", 0, 0.2252, 0.3413], ["As", "4j", 0.5, 0, 0.3173], ["Te", "2b", 0, 0.5, 0.5]], "relaxed_in": "r²SCAN+rVV10", "starting_structure": "a calculated one from the Alexandria database"}, "ground_state": {"method": "r²SCAN+rVV10", "program": "our DFT code", "energy_above_hull_meV_per_atom": 0, "magnetic_order": "none"}, "notes_on_the_results": {"notes": ["Part of Te 5p lies far down, among the s bands, which pull its lower mark down to −2.3 eV, so that isn't given as a value.", "The highest energy at which Cs 5p holds most of the states is −9.27 eV, and the next band begins 0.85 eV above that.", "The rest of the states lies in shells that aren't named, such as most elements' outer s, or in no orbital, as between the atoms. At the conduction-band bottom it is so large that the named shells are a poor description. Most metals' empty p shells aren't projected on, so their neighbours' counts and shares take in part of that weight."]}, "run_times": {"this_property": ["Our DFT code, r²SCAN+rVV10 single point with density of states (11 atoms, 5×5×5 k-mesh, 10×10×10 k-mesh for the density of states): 41 s on 16 vCPUs (AMD EPYC)."]}}